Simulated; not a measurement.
{"formula": "Rb2SrPuO6", "space_group": "Fm-3m", "property": "relaxed structure and formation energy", "method": {"name": "r²SCAN", "program": "dft", "known_error": "On compounds of Pa to Cm in our tests, with or without rVV10, it missed over 50 measured formation enthalpies by 0.07 to 0.08 eV per atom and 147 volumes by 2.2% on average."}, "notes": ["A learned potential took the relaxation's first steps, and DFT finished it. No distortion of lower symmetry was looked for, except any that an order of spins or orbitals brings, so the crystal may be unstable against one.", "The values with spin–orbit coupling rest on a further run, with no atom moved. All the others leave it out. With Pa to Cm we haven't tested the coupling's effect on the formation energy against measurement, and it can differ much between functionals and between programs.", "The hull is built from a list of measured and predicted phases of these elements, in the same method. Most of those were relaxed by a learned potential and then loosely by DFT, which in a few left the potential's cell as it was.", "In our tests the cohesive energies of Th to Cm missed by up to 1 eV per atom.", "The density takes Pu's mass number as 244.", "The formation energy is relative to bcc Rb, fcc Sr (ferromagnetic in r²SCAN, unlike the real metal; the moments lower that metal by about 8 meV per Sr atom), distorted δ-Pu (not its usual form, antiferromagnetic in r²SCAN, unlike the real metal) and O₂ molecules.", "Our list of phases has no other structure of this formula, so none was compared.", "Plutonium has no stable isotope, so this crystal is radioactive.", "Its two gaps alone don't show whether spin–orbit coupling has inverted the bands.", "Where empty 5f levels set the gap, that in r²SCAN can be far narrower than a hybrid functional's, and we haven't tested it against measurement.", "With spin–orbit coupling a gap in r²SCAN is usually too narrow, unless the bands are inverted, so it needn't be nearer the real one than the gap without."], "values": {"formation_energy_eV_per_atom": -2.324, "energy_above_hull_meV_per_atom": 48, "cohesive_energy_eV_per_atom": 4.68, "band_gap_eV": 0.71, "gap_is_direct": true, "least_direct_gap_eV": 0.71, "density_g_per_cm3": 5.71, "volume_Å3_per_atom": 17.4, "magnetic_order": "none", "formation_energy_with_spin_orbit_eV_per_atom": -2.404, "band_gap_with_spin_orbit_eV": 0.42, "least_direct_gap_with_spin_orbit_eV": 0.42, "dimensions_of_bonding": 3, "is_polar": false, "nearest_neighbours_Å": {"Pu–O": 1.96, "Sr–O": 2.47, "Rb–O": 3.14}, "neighbours": {"Rb": "12 O at 3.14 Å [RbO₁₂ cuboctahedron]", "Sr": "6 O at 2.47 Å [SrO₆ octahedron]", "Pu": "6 O at 1.96 Å [PuO₆ octahedron]", "O": "1 Pu at 1.96 Å, 1 Sr at 2.47 Å and 4 Rb at 3.14 Å"}, "shortest_distances_of_other_pairs_Å": {"Rb–Sr": 3.84, "Rb–Pu": 3.84}, "lowest_mixture_of_other_formulas": [{"formula": "RbSr2PuO6", "space_group": "P2_1/c", "share_of_atoms": 0.5, "formation_energy_eV_per_atom": -2.742, "structure_is_from": "Alexandria"}, {"formula": "Rb2PuO4", "space_group": "I4/mmm", "share_of_atoms": 0.35, "formation_energy_eV_per_atom": -2.46, "structure_is_from": "the Materials Project"}, {"formula": "RbO2", "space_group": "Immm", "share_of_atoms": 0.15, "formation_energy_eV_per_atom": -0.936, "structure_is_by_analogy": true}], "energy_above_that_mixture_meV_per_atom": 48}, "structure": {"cell": {"a": 8.861}, "sites": [["Rb", "8c", 0.25, 0.25, 0.25], ["Sr", "4a", 0, 0, 0], ["Pu", "4b", 0.5, 0.5, 0.5], ["O", "24e", 0.2786, 0, 0]], "relaxed_in": "r²SCAN", "before_relaxation": {"source": "a calculated one from the Alexandria database", "space_group": "Fm-3m", "cell": {"a": 8.97}, "sites": [["Rb", "8c", 0.25, 0.25, 0.25], ["Sr", "4a", 0, 0, 0], ["Pu", "4b", 0.5, 0.5, 0.5], ["O", "24e", 0.2788, 0, 0]]}}, "notes_on_the_results": {"notes": ["Through its 6 O, Sr shares corners with 6 Pu. Through its 6 O, Pu shares corners with 6 Sr. That count leaves out Rb.", "No moments survive from a start with parallel spins. The first, coarse run had moments, which died in the relaxation.", "The band gap is direct, at a point near k = (0.48, 0.48, 0). The conduction bands are as low at Γ, to within 0.01 eV. Here k is in the reciprocal axes of the conventional cell."]}, "run_times": {"relaxation_and_ground_state": ["The learned potential PET-OMat, first guess at the structure, which DFT may not use (10 atoms): 26 s on 4 vCPUs (AMD EPYC).", "r²SCAN single point, 4 runs (10 atoms): from 4 s (4×4×4 k-mesh) to 25 s (4×4×4 k-mesh, spin-polarised) on 4 vCPUs (Intel Xeon), summing to 50 s.", "r²SCAN relaxation, 2 runs (10 atoms, 6×6×6 k-mesh, spin-polarised, 4 steps): 17 to 36 s each on 16 vCPUs.", "r²SCAN single point with band energies, 2 runs (10 atoms, 5×5×5 k-mesh): 5 s (bands at 10 k-points) and 13 s (bands at 48 k-points) on 4 vCPUs (Intel Xeon).", "r²SCAN+SOC single point with band energies (10 atoms, 4×4×4 k-mesh, bands at 9 k-points): 34 s on 4 vCPUs (Intel Xeon).", "r²SCAN+SOC single point with band energies (10 atoms, 4×4×4 k-mesh, with a search for the band edges over many further k-points): 49 s on 16 vCPUs (Intel Xeon).", "Together these used 36 vCPU-minutes."]}}